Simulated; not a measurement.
{"formula": "RuSiP3O11", "space_group": "R-3c", "property": "Bader charges", "method": {"name": "r²SCAN, with Bader's analysis of the density", "program": "our DFT code", "known_error": "In our tests on over 100 crystals, our DFT code's and VASP's mean charges of an element differed by 0.01 e in the median, and by about 0.3 e at most, in perchlorates, where our DFT code's match a calculation with all the electrons."}, "notes": ["Sites are numbered by element in the order of the structure's list, and are given only where an element's atoms differ by 0.05 e or more.", "A Bader charge is not an oxidation state: in a salt it's usually smaller, and in an alloy it also counts how the atoms share the space.", "Our own script averages the atoms' charges, and gives any maximum of the density on a bond between two like atoms of a non-metal or metalloid to those atoms.", "The remaining notes are on the crystal's structure and ground state.", "r²SCAN can choose the wrong magnetic order, or give one to a crystal that really has none."], "caution": "The crystal's structure or ground state is in some doubt; see the notes after the results.", "structure": {"cell": {"a": 8.275, "c": 39.4}, "sites": [["Ru", "12c", 0, 0, 0.1588], ["Si", "12c", 0, 0, 0.04], ["P", "36f", 0.0012, 0.2956, 0.2865], ["O", "6b", 0, 0, 0], ["O", "18e", 0.2104, 0, 0.25], ["O", "36f", 0.0484, 0.2048, 0.5532], ["O", "36f", 0.0884, 0.2241, 0.8727], ["O", "36f", 0.096, 0.2315, 0.1891]], "relaxed_in": "r²SCAN", "starting_structure": "a calculated one from the Materials Project"}, "values": {"mean_charges_e": {"Ru": 1.76, "Si": 3.37, "P": 3.88, "O": -1.53}, "charges_of_unlike_sites_e": {"O1": -1.69, "O2": -1.59, "O3": -1.63, "O4": -1.44, "O5": -1.45}, "mean_basin_volumes_Å3": {"Ru": 12.1, "Si": 2.7, "P": 2.8, "O": 15.4}}, "ground_state": {"method": "r²SCAN", "program": "our DFT code", "energy_above_hull_meV_per_atom": 19, "magnetic_order": "antiferromagnetic", "kind_of_order_is_decided_in_this_method": false}, "notes_on_the_results": {"notes": ["The remaining notes are on the crystal's structure and ground state.", "The magnetic order is undecided, since the lowest states are too close to rank with confidence.", "Without a U, the gap in r²SCAN of a compound with moments on an open d shell can be several times too narrow.", "The ground state leaves out spin–orbit coupling, which is strong on Ru, and can change or remove the moments, and with them the order and any gap."]}, "run_times": {"this_property": ["Our DFT code, r²SCAN single point with Bader charges (64 atoms, 64 k-points, spin-polarised): 91 s on 16 vCPUs (AMD EPYC)."]}}